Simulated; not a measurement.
{"formula": "Rb4ThO4", "space_group": "C2/m", "property": "lattice thermal conductivity", "of": {"temperature_K": 300}, "method": {"name": "the phonons' Boltzmann equation with three-phonon, four-phonon and isotope scattering, and wave-like tunnelling between branches, on forces from r²SCAN", "program": "The DFT code, phono3py 4.13 and FourPhonon 1.3, with our own scripts for the force constants", "known_error": "In our test of r²SCAN near 300 K on 44 crystals that are bonded in three dimensions, it lay typically 13% above single crystals' measured values and 50% above polycrystals', and one in ten was off by a factor of 2."}, "notes": ["The crystal is taken as perfectly ordered, and any mixing of its elements on one kind of site, as in a solid solution, would usually lower the conductivity, and greatly if their masses differ widely.", "The conductivity is a mean over directions, for the perfect lattice as it is at 0 K, whether or not that survives to this temperature.", "The force constants were fitted to the forces in 158 randomly displaced supercells, with Born charges found by perturbation theory with r²SCAN.", "The strongest bonds set the cubic forces' share, which says little of a loosely held atom.", "The carriers' medians are weighted by the heat that each mode carries, and that of the free path needn't be the product of the other two. These medians follow whichever modes still carry the heat, so more scattering can raise them.", "The carriers' speed along a direction is only its part that way, and the figures that name no direction are of the mean.", "Branches are counted from the lowest at each wavevector.", "The phonons' mesh has 1,050 wavevectors, and a listed mode's share of the heat is that of all its equivalent wavevectors together. The modes nearest Γ also stand for the longer waves that the mesh misses, so their shares, and those of the lowest frequencies, depend on the mesh.", "Tunnelling between branches is in the conductivity, and is left out of the shares of the heat and of the medians.", "An element's sites are numbered in the order in which the structure lists them.", "Wavevectors q are in the reciprocal axes of the conventional cell.", "The vibrations are calculated without spin–orbit coupling, which can shift them with such heavy atoms.", "The remaining notes are on the crystal's structure and ground state.", "The gap in r²SCAN is typically 20 to 30% too narrow, by our tests.", "With spin–orbit coupling a gap in r²SCAN is usually too narrow, so it needn't be nearer the real one than the gap without."], "structure": {"cell": {"a": 13.322, "b": 3.793, "c": 9.52, "beta": 120.59}, "sites": [["Rb", "4i", 0.2072, 0, 0.8162], ["Rb", "4i", 0.3834, 0, 0.5996], ["Th", "2a", 0, 0, 0], ["O", "4i", 0.1682, 0, 0.2499], ["O", "4i", 0.4306, 0, 0.0844]], "relaxed_in": "r²SCAN", "starting_structure": "a calculated one from the Alexandria database"}, "values": {"conductivity_W_per_m_K": 2.5, "conductivity_by_axis_W_per_m_K": {"a": 1.7, "b": 4.2, "c": 1.5}, "principal_conductivities_W_per_m_K": [1.5, 1.8, 4.2], "isotopically_pure_conductivity_W_per_m_K": 2.5, "conductivity_in_100_nm_grains_W_per_m_K": 1.9, "conductivity_by_axis_within_one_100_nm_grain_W_per_m_K": {"a": 1.1, "b": 3.4, "c": 1.1}, "frequency_below_which_heat_is_carried_in_100_nm_grains_cm-1": {"50%": 48, "90%": 244}, "percent_of_heat_by_the_lowest_three_branches_in_100_nm_grains": 61, "lattice_thermal_diffusivity_mm2_per_s": 1.5, "isochoric_heat_capacity_MJ_per_m3_K": 1.65, "heat_carriers": {"median_free_path_nm": 20, "median_speed_km_per_s": 1.8, "median_lifetime_ps": 11, "percent_of_heat_capacity_that_carries_half_the_heat": 1.8}, "heat_carriers_along_the_best_direction": {"median_speed_km_per_s": 1.6, "median_lifetime_ps": 8.0, "percent_of_heat_capacity_that_carries_half_the_heat": 1.8}, "heat_carriers_along_the_worst_direction": {"median_speed_km_per_s": 1.1, "median_lifetime_ps": 17, "percent_of_heat_capacity_that_carries_half_the_heat": 0.47}, "frequency_below_which_heat_is_carried_cm-1": {"50%": 36, "90%": 149}, "percent_of_heat_by_frequency_cm-1": {"0 to 50": 63, "50 to 100": 24, "100 to 150": 4, "150 to 200": 1, "200 to 250": 2, "250 to 300": 1, "300 to 350": 1, "over 350": 5}, "percent_of_heat_by_branch": {"1": 23, "2": 24, "3": 23, "4": 4, "5": 2, "6": 3, "7 to 27": 22}, "modes_that_carry_the_most_heat": [{"branch": 3, "at": "q = (0, 1/15, 1/7)", "equivalent_wavevectors": 4, "frequency_cm-1": 27, "speed_km_per_s": 3.8, "lifetime_ps": 31, "percent_of_heat": 2.4}, {"branch": 3, "at": "q = (0, 1/15, 0)", "equivalent_wavevectors": 2, "frequency_cm-1": 25, "speed_km_per_s": 4.1, "lifetime_ps": 35, "percent_of_heat": 2.0}, {"branch": 1, "at": "q = (1/5, 0, −1/7)", "equivalent_wavevectors": 2, "frequency_cm-1": 7, "speed_km_per_s": 1.9, "lifetime_ps": 180, "percent_of_heat": 1.8}, {"branch": 3, "at": "q = (1/5, 0, −1/7)", "equivalent_wavevectors": 2, "frequency_cm-1": 16, "speed_km_per_s": 3.0, "lifetime_ps": 68, "percent_of_heat": 1.8}, {"branch": 3, "at": "q = (1/5, 0, 0)", "equivalent_wavevectors": 2, "frequency_cm-1": 16, "speed_km_per_s": 2.7, "lifetime_ps": 77, "percent_of_heat": 1.7}, {"branch": 3, "at": "q = (1/5, 1/15, 0)", "equivalent_wavevectors": 4, "frequency_cm-1": 28, "speed_km_per_s": 3.7, "lifetime_ps": 20, "percent_of_heat": 1.4}, {"branch": 2, "at": "q = (1/5, 1/15, −1/7)", "equivalent_wavevectors": 4, "frequency_cm-1": 17, "speed_km_per_s": 2.2, "lifetime_ps": 54, "percent_of_heat": 1.4}, {"branch": 2, "at": "q = (1/5, 1/15, 0)", "equivalent_wavevectors": 4, "frequency_cm-1": 17, "speed_km_per_s": 2.1, "lifetime_ps": 53, "percent_of_heat": 1.2}], "heat_capacity_weighted_anharmonic_linewidth_percent_of_frequency": 3.6, "cubic_forces_at_classical_thermal_displacements_percent_of_harmonic": 21, "four_phonon_percent_of_heat_carrying_phonons_scattering": 8, "tunnelling_percent_of_conductivity": 7}, "ground_state": {"method": "r²SCAN", "program": "dft", "energy_above_hull_meV_per_atom": 15, "magnetic_order": "none"}, "notes_on_the_results": {"notes": ["The direction of the lowest principal value lies 4° from c.", "The conductivity would be 9% higher without four-phonon scattering, and 2% lower in the relaxation-time approximation.", "Our own correction for the longest sound waves, which phono3py's mesh samples poorly, gives 9% of the conductivity.", "The grains' walls are taken to scatter every phonon. The conductivity in grains includes 0.18 W/(m K) of tunnelling, which was calculated again with the walls' scattering added to the modes' widths. The values by axis within one grain include tunnelling.", "Tunnelling isn't calculated again for the mean values without four-phonon scattering and with one isotope of each element, but is held at 0.18 W/(m K).", "By the fitted force constants, the lowest optical mode at Γ is 66 cm⁻¹, moving the atoms mostly along a, with 93% of its kinetic energy on Rb (56% on Rb2 and 37% on Rb1); and the lowest mode of the waves that double the cell, at q = (0, 0, 1/2), is 18 cm⁻¹, moving the atoms mostly along a, with 46% of its kinetic energy on Th, 44% on Rb (26% on Rb1 and 17% on Rb2) and 11% on O. Under 40 cm⁻¹ the fit can be off by tens of cm⁻¹, and can hide a weak instability. A mode can be low because its atoms are heavy, so these shares needn't show which atom is held most loosely.", "A separate calculation of its harmonic spectrum, by frozen waves, found no imaginary mode at its own wavevectors."]}, "run_times": {"this_property": ["Drawing of randomly displaced supercells: 2 s on 4 vCPUs (AMD EPYC).", "r²SCAN single point, 88 runs: from 6 s to 47 s (both of those: 45 atoms, 2×2×2 k-mesh) on 16 vCPUs, summing to 23 min.", "r²SCAN single point, 74 runs: from 10 s (27 atoms, 2×2×2 k-mesh) to 82 s (36 atoms, 9 k-points) on 4 vCPUs (Intel Xeon), summing to 38 min.", "r²SCAN DFPT permittivity and Born charges with their ground state (9 atoms, 81 k-points, further k-points of its own for the field's response): 11 s on 16 vCPUs (Intel Xeon).", "phono3py and FourPhonon, phonon Boltzmann transport with three-phonon scattering and randomly sampled four-phonon processes, after a fit of force constants to given forces (9 atoms, 1,050 three-phonon q-points): 4.7 min on 16 vCPUs (Intel Xeon).", "Together these used 10 vCPU-hours."]}}